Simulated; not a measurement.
{"subject": "A step of wet etching: the Si–Si bond of SiF₃–SiH₂CH₃, attacked in water by peracetic acid, as an oxidant, with 3 further water molecules", "context": "The cluster is a free molecule that stands for one site of carbon-doped silicon, with no lattice to hold it. The etchant is met in mixtures of HF, H₂O₂ and acetic acid. Clusters and etchants are crossed systematically, so this needn't be a workable etch, and one step's rate isn't a film's etch rate.", "cluster_smiles": "C[SiH2:2][Si:1](F)(F)F", "etchant_smiles": "[OH:3][O:4]C(C)=O", "numbered_atoms": "1 is the centre, 2 leaves it, and 3 or an atom like it attacks, and parts from 4. Protons on N, O, S and halogens are free to move, so the names are of the starting forms.", "total_charge": 0, "method": {"search": "A learned potential (OrbMol-v2), with a correction for the solvent that we fitted to DFT, searched at random for the complexes, intermediates and saddles, with protons passing directly or by way of the other molecules. It kept only paths on which the named etchant breaks the named bond, though a water may bind the centre too, and which leave the cluster's other bonds whole. So an attack by another of the molecules, on another bond or on a capping group may be faster. Most of that search ran on a quicker network that we taught to copy the potential, which then refined the lowest. All structures are closed shells, so no path by way of radicals, or of the solid's own electrons and holes, was searched.", "structures_and_vibrations": "B3LYP-D4 in PySCF, in a C-PCM continuum of water with SMD's radii (but at least 2 Å for metals), then converged the lowest candidates, followed each saddle downhill to both its ends by relaxations in short steps, and gave the vibrations, by differences of its forces. Its basis is def2-SVP on H to F, and def2-TZVP on heavier atoms without the main groups' f functions, with diffuse functions on N, chalcogens and halogens. Every structure, vibration and energy here is from DFT or beyond. ", "energies": "Final energies are single points by PySCF, in the def2-TZVPD basis with density fitting, in SMD's continuum of water at 25 °C, with SMD18's radii for Br and I and at least 2 Å for each metal. Elements past Kr have def2's scalar-relativistic core potentials, and there is no other relativity, no spin–orbit coupling and no counterpoise correction. The second continuum is C-PCM, with 1.2 times the van der Waals radii (1.32 Å for H, and at least 2.4 Å for metals) and no surface tensions. The values in a vacuum are on the same structures. There most ions with two or more negative charges don't bind their last electrons, which only the basis holds in. CCSD(T) is a composite estimate of its basis limit in a vacuum, with ωB97M-V's solvation energy added: Hartree–Fock in quadruple zeta, MP2's correlation extrapolated from triple and quadruple zeta (both by PySCF), and Psi4's DLPNO-CCSD(T) less its local MP2 in triple zeta, with its normal cut-offs, but for a tight one on pairs and looser ones on triples. The bases are jun-cc-pV(n+d)Z for H, B to F and Al to Cl, cc-pwCVnZ for the d block, and aug-cc-pwCVnZ less its highest diffuse shell for the heavier p block, with core potentials from Cu on. The d block's outer cores and the heavier p block's d shells are correlated, and other cores are frozen. On 14 small reactions of ours, the local approximation was 0.014 eV (0.6% of their mean size) from canonical CCSD(T) on average, and at most 0.04 eV (3%), and bound every complex a little too weakly.", "charges_and_bond_orders": "Charges, Wiberg's bond orders (both in intrinsic atomic orbitals) and frontier levels are ωB97M-V's in SMD. Atoms are numbered by their lines in that point's own structure, and angles are in degrees.", "free_energies": "A free energy adds to each method's energy the zero-point and thermal terms of a rigid rotor and harmonic oscillator, with Grimme's free-rotor entropy for soft modes, at 1 mol/L. Each state is the lowest arrangement that was found for it, with no symmetry number or entropy of conformers, so values are for one bond. Changes of conformer and of hydrogen bonds, the moves of protons away from an intermediate's centre or within the reactants' and products' complexes, and a metal's uptake of water are all taken to be fast.", "barriers_and_rates": "The barrier is the largest rise in free energy along the path, from the separate reactants, their complex, or any intermediate that is reached before that rise's top. B3LYP-D4, with estimated thermal terms, judges which minima off the path are so reached. But where such a minimum seemed deep enough to raise the barrier, and its way in lay within about 30 kJ/mol of that top, ωB97M-V at 25 °C settles it for all methods. Every method's barrier is along the path that is lowest by ωB97M-V, which needn't be its own lowest. Rates are Eyring's, with no tunnelling or recrossing. The continuum is that of pure water at 25 °C at every temperature, which is a rough stand-in for a hot or concentrated bath, and its own entropy is counted in the energy. Bringing molecules together costs a gas's entropy here, so a barrier from the separate reactants probably grows too fast with temperature, by roughly 15 kJ/mol in 100 K, and these rates give no reliable activation energy."}, "known_errors": "These calculations missed their check against measurements, in every method. On 31 measured rates of molecules in water, ωB97M-V's barriers are 13 kJ/mol (17%) off on average, which is over a hundredfold in rate. It orders 49 of 53 clearly different pairs of molecules' rates rightly, but its differences are about as far off as the measured ones are large. Against 19 etch rates of Si, Ge and their compounds, each taken as one site's barrier, it's 27 kJ/mol (30%) off, and orders only 16 of 21 clear pairs rightly, so it doesn't predict selectivities. Its 22 activation energies are 30 kJ/mol (51%) too low on average. No molecule tested an oxidation, fluoride's attack on Si, or any bond of Si or Ge but Si–O, and nothing tested HfO₂, ZrO₂, a low-k film or any III–V compound but AlN. For Si–Si and Si–H bonds, ωB97M-V's barriers are 4 kJ/mol (5%) off on average against five etch rates of silicon, in baths with no oxidant. In our oxidations by peroxides, ωB97M-V is on average 14 kJ/mol (about 12% of the barrier) above CCSD(T) at 100 highest saddles whose O–O is over 1.7 Å, by up to 49, but on average level with it at 292 shorter ones. So a barrier with a long O–O is probably too high, and its choice between two mechanisms with unlike O–O lengths is unreliable. The products' complex is the lowest oxidised form that was found, which may lie further steps beyond the last saddle. In our own tests, three new searches in place of the one, with an earlier and less thorough way of following them up, moved 102 barriers by 4 kJ/mol (6%) on average, 13 of them by over 10, and by at most 26. Converging and vibrating the structures again in a triple-zeta basis on every atom moved 21 smaller cases' barriers by 1.2 kJ/mol (1.4%) on average, and by at most 4. The forces leave out the grid's response. Adding it, on a finer grid, moved 34 structures' free energies by 0.3 kJ/mol on average (0.4% of a typical barrier), and by at most 3.", "separate_reactants": {"about": "The zero of every level is the cluster alone at 1 mol/L, and the etchant together with its waters at 1 mol/L, each in the continuum.", "cluster": {"centre": "Si3", "centre's_charge": 1.68, "centre's_neighbours": [{"atoms": "Si3–Si2", "group": "SiH₂(C), which leaves", "length_ang": 2.337, "bond_order": 0.92, "charge": 0.59}, {"atoms": "Si3–F4", "group": "F", "length_ang": 1.607, "bond_order": 0.65, "charge": -0.58, "hydrogen_bonds_accepted": 0, "angle_from_the_leaving_atom": 114}, {"atoms": "Si3–F5", "group": "F", "length_ang": 1.607, "bond_order": 0.64, "charge": -0.58, "hydrogen_bonds_accepted": 0, "angle_from_the_leaving_atom": 114}, {"atoms": "Si3–F6", "group": "F", "length_ang": 1.607, "bond_order": 0.64, "charge": -0.58, "hydrogen_bonds_accepted": 0, "angle_from_the_leaving_atom": 114}], "highest_filled_eV": -10.921, "lowest_empty_eV": 0.886}, "etchant_with_its_waters": {"molecules": "C₂H₄O₃ + 3 H₂O", "highest_filled_eV": -11.032}}, "mechanism": "oxidation in several steps", "lowest_path_found": [{"point": "the reactants' complex", "molecules": "Si₂CH₅F₃ + C₂H₄O₃ + 3 H₂O", "free_energy_at_25_C_kJ_per_mol": {"ωB97M-V": 24.5, "PBE0-D3(BJ)": 29.3, "r²SCAN-D4": 23.7, "LC-ωPBE-D3(BJ)": 28.3, "ωB97M-V in C-PCM": 30.0}, "energy_without_thermal_terms_by_ωB97M-V_kJ_per_mol": -30.4, "centre": "Si3", "centre's_charge": 1.64, "centre's_neighbours": [{"atoms": "Si3–Si2", "group": "SiH₂(C), which leaves", "length_ang": 2.332, "bond_order": 0.92, "charge": 0.59}, {"atoms": "Si3–F4", "group": "F", "length_ang": 1.623, "bond_order": 0.61, "charge": -0.59, "hydrogen_bonds_accepted": 0, "angle_from_the_leaving_atom": 108}, {"atoms": "Si3–F5", "group": "F", "length_ang": 1.607, "bond_order": 0.64, "charge": -0.57, "hydrogen_bonds_accepted": 0, "angle_from_the_leaving_atom": 118}, {"atoms": "Si3–F6", "group": "F", "length_ang": 1.607, "bond_order": 0.64, "charge": -0.58, "hydrogen_bonds_accepted": 0, "angle_from_the_leaving_atom": 118}]}, {"point": "saddle 1", "what": "Between the two ends of its descents, Si3–O7 forms and H20 moves from O7 to O12.", "unstable_mode_per_cm": "352i", "that_mode_mostly_changes": ["O12–H20", "O7–H20"], "free_energy_at_25_C_kJ_per_mol": {"ωB97M-V": 38.7, "PBE0-D3(BJ)": 39.9, "r²SCAN-D4": 29.7, "LC-ωPBE-D3(BJ)": 38.4, "ωB97M-V in C-PCM": 46.7}, "energy_without_thermal_terms_by_ωB97M-V_kJ_per_mol": -13.9, "centre": "Si3", "centre's_charge": 1.62, "centre's_neighbours": [{"atoms": "Si3–Si2", "group": "SiH₂(C), which leaves", "length_ang": 2.342, "bond_order": 0.91, "charge": 0.56}, {"atoms": "Si3–F4", "group": "F", "length_ang": 1.627, "bond_order": 0.6, "charge": -0.59, "hydrogen_bonds_accepted": 0, "angle_from_the_leaving_atom": 122}, {"atoms": "Si3–F5", "group": "F", "length_ang": 1.663, "bond_order": 0.56, "charge": -0.62, "hydrogen_bonds_accepted": 0, "angle_from_the_leaving_atom": 99}, {"atoms": "Si3–F6", "group": "F", "length_ang": 1.625, "bond_order": 0.61, "charge": -0.59, "hydrogen_bonds_accepted": 0, "angle_from_the_leaving_atom": 121}, {"atoms": "Si3–O7", "group": "OH(O)", "length_ang": 2.084, "bond_order": 0.28, "charge": -0.41, "hydrogen_bonds_accepted": 0, "angle_from_the_leaving_atom": 89}], "other_changing_bonds": [{"atoms": "O7–H20", "length_ang": 1.174, "bond_order": 0.45}, {"atoms": "O12–H20", "length_ang": 1.239, "bond_order": 0.39}]}, {"point": "intermediate 1", "what": "an adduct", "molecules": "Si₂C₃H₈O₃F₃⁻ + H₃O⁺ + 2 H₂O", "free_energy_at_25_C_kJ_per_mol": {"ωB97M-V": 35.1, "PBE0-D3(BJ)": 32.8, "r²SCAN-D4": 20.0, "LC-ωPBE-D3(BJ)": 35.5, "ωB97M-V in C-PCM": 51.7}, "energy_without_thermal_terms_by_ωB97M-V_kJ_per_mol": -28.0, "centre": "Si3", "centre's_charge": 1.63, "centre's_neighbours": [{"atoms": "Si3–Si2", "group": "SiH₂(C), which leaves", "length_ang": 2.359, "bond_order": 0.86, "charge": 0.53}, {"atoms": "Si3–F4", "group": "F", "length_ang": 1.642, "bond_order": 0.59, "charge": -0.6, "hydrogen_bonds_accepted": 0, "angle_from_the_leaving_atom": 125}, {"atoms": "Si3–F5", "group": "F", "length_ang": 1.644, "bond_order": 0.59, "charge": -0.6, "hydrogen_bonds_accepted": 0, "angle_from_the_leaving_atom": 126}, {"atoms": "Si3–F6", "group": "F", "length_ang": 1.704, "bond_order": 0.5, "charge": -0.64, "hydrogen_bonds_accepted": 0, "angle_from_the_leaving_atom": 89}, {"atoms": "Si3–O7", "group": "O(O)", "length_ang": 1.817, "bond_order": 0.49, "charge": -0.52, "hydrogen_bonds_accepted": 1, "angle_from_the_leaving_atom": 87}]}, {"point": "saddle 2", "what": "Between the two ends of its descents, Si2–O7 forms, Si3–Si2 breaks, O7–O8 breaks and H24 moves from O12 to O11.", "unstable_mode_per_cm": "459i", "that_mode_mostly_changes": ["O7–O8", "Si2–O7"], "free_energy_at_25_C_kJ_per_mol": {"ωB97M-V": 56.0, "PBE0-D3(BJ)": 44.2, "r²SCAN-D4": 8.8, "LC-ωPBE-D3(BJ)": 74.7, "ωB97M-V in C-PCM": 67.9}, "energy_without_thermal_terms_by_ωB97M-V_kJ_per_mol": -2.7, "centre": "Si3", "centre's_charge": 1.71, "centre's_neighbours": [{"atoms": "Si3–Si2", "group": "SiH₂(C), which leaves", "length_ang": 2.427, "bond_order": 0.69, "charge": 0.59}, {"atoms": "Si3–F4", "group": "F", "length_ang": 1.648, "bond_order": 0.57, "charge": -0.58, "hydrogen_bonds_accepted": 1, "angle_from_the_leaving_atom": 126}, {"atoms": "Si3–F5", "group": "F", "length_ang": 1.672, "bond_order": 0.53, "charge": -0.62, "hydrogen_bonds_accepted": 0, "angle_from_the_leaving_atom": 88}, {"atoms": "Si3–F6", "group": "F", "length_ang": 1.648, "bond_order": 0.58, "charge": -0.58, "hydrogen_bonds_accepted": 1, "angle_from_the_leaving_atom": 129}, {"atoms": "Si3–O7", "group": "O(O)", "length_ang": 1.702, "bond_order": 0.65, "charge": -0.56, "hydrogen_bonds_accepted": 0, "angle_from_the_leaving_atom": 75}], "other_changing_bonds": [{"atoms": "Si2–O7", "length_ang": 2.581, "bond_order": 0.16}, {"atoms": "O7–O8", "length_ang": 1.632, "bond_order": 0.72}]}, {"point": "the products' complex", "molecules": "Si₂CH₇O₂F₃ + C₂H₄O₂ + 2 H₂O", "free_energy_at_25_C_kJ_per_mol": {"ωB97M-V": -532.7, "PBE0-D3(BJ)": -506.3, "r²SCAN-D4": -522.6, "LC-ωPBE-D3(BJ)": -523.8, "ωB97M-V in C-PCM": -524.9}, "energy_without_thermal_terms_by_ωB97M-V_kJ_per_mol": -602.5, "centre": "Si3", "centre's_charge": 2.03, "centre's_neighbours": [{"atoms": "Si3–Si2", "group": "SiH₂(C)(O), which leaves", "length_ang": 3.044, "bond_order": 0, "charge": 1.22}, {"atoms": "Si3–F4", "group": "F", "length_ang": 1.674, "bond_order": 0.55, "charge": -0.62, "hydrogen_bonds_accepted": 0}, {"atoms": "Si3–F5", "group": "F", "length_ang": 1.627, "bond_order": 0.6, "charge": -0.59, "hydrogen_bonds_accepted": 0}, {"atoms": "Si3–F6", "group": "F", "length_ang": 1.627, "bond_order": 0.61, "charge": -0.59, "hydrogen_bonds_accepted": 0}, {"atoms": "Si3–O7", "group": "O(Si)", "length_ang": 1.654, "bond_order": 0.68, "charge": -1.0, "hydrogen_bonds_accepted": 1}, {"atoms": "Si3–O12", "group": "OH₂", "length_ang": 1.83, "bond_order": 0.46, "charge": -0.72, "hydrogen_bonds_accepted": 0}], "imaginary_modes_counted_as_real_per_cm": ["8i"]}], "barrier": {"at_25_C_kJ_per_mol": {"ωB97M-V": 56.0, "PBE0-D3(BJ)": 44.2, "r²SCAN-D4": 29.7, "LC-ωPBE-D3(BJ)": 74.7, "ωB97M-V in C-PCM": 67.9}, "range_over_the_methods_kJ_per_mol": 45.0, "that_range_as_percent_of_ωB97M-V's_barrier": 80, "by_ωB97M-V_it_runs": "from the separate reactants to saddle 2", "its_parts_by_ωB97M-V_kJ_per_mol": {"energy_in_a_vacuum": 13.8, "the_continuum": -16.5, "zero_point_energy": 3.2, "thermal_enthalpy": -1.0, "minus_T_times_entropy": 56.5}, "the_same_rise_by_the_structures'_B3LYP-D4_kJ_per_mol": 36.2}, "rates": [{"celsius": 25, "barrier_by_ωB97M-V_kJ_per_mol": 56.0, "log10_of_the_rate_per_second_with_1_mol_per_L_of_etchant": {"ωB97M-V": 3.0, "PBE0-D3(BJ)": 5.0, "r²SCAN-D4": 7.6, "LC-ωPBE-D3(BJ)": -0.3, "ωB97M-V in C-PCM": 0.9}, "log10_of_the_dilute_rate_constant_from_the_separate_reactants_by_ωB97M-V_L_per_mol_s": 3.0}, {"celsius": 80, "barrier_by_ωB97M-V_kJ_per_mol": 66.6, "log10_of_the_rate_per_second_with_1_mol_per_L_of_etchant": {"ωB97M-V": 3.0, "PBE0-D3(BJ)": 4.8, "r²SCAN-D4": 6.9, "LC-ωPBE-D3(BJ)": 0.3, "ωB97M-V in C-PCM": 1.3}}], "net_reaction": {"about": "That bond's reaction with the neutral reagent, between separate molecules in the continuum with no explicit water, each at 1 mol/L but for water, which is pure. The path's own products may differ from these, as by taking up water. Against eight measured equilibria, ωB97M-V's net reactions are 28 kJ/mol (109%) too favourable for the four in which HF replaces a borate's OH, and 6 (47%) off on average for the rest.", "smiles": "CC(=O)OO + C[SiH2][Si](F)(F)F >> CC(=O)O + C[SiH2]O[Si](F)(F)F", "free_energy_at_25_C_kJ_per_mol": {"ωB97M-V": -548.9, "PBE0-D3(BJ)": -522.9, "r²SCAN-D4": -532.9, "LC-ωPBE-D3(BJ)": -539.1, "CCSD(T)": -560.0, "ωB97M-V in C-PCM": -549.5}, "energy_without_thermal_terms_by_ωB97M-V_kJ_per_mol": -557.1}, "starts_in_the_search": 7164, "series": ["SiF₃ bound to a substituted Si, in which what changes is the group that leaves", "SiF₃–SiH₂CH₃ with each etchant"], "structures_ang": {"the separate cluster": ["C 1.265 -0.361 1.162", "Si 0.068 0.834 0.375", "Si -1.161 -0.265 -1.282", "F -2.265 0.652 -2.006", "F -0.260 -0.838 -2.483", "F -1.983 -1.541 -0.752", "H 1.856 0.158 1.933", "H 0.724 -1.195 1.637", "H 1.955 -0.772 0.408", "H -0.937 1.368 1.327", "H 0.738 1.961 -0.320"], "the reactants' complex": ["C -3.754 -2.653 -0.574", "Si -2.797 -1.276 0.250", "Si -0.511 -1.622 -0.054", "F -0.315 -2.934 -0.988", "F 0.312 -0.524 -0.892", "F 0.369 -2.024 1.230", "O 1.938 1.357 1.616", "O 2.632 0.217 1.107", "C 3.053 0.368 -0.167", "C 3.768 -0.864 -0.631", "O 2.862 1.368 -0.829", "O -1.422 2.644 -0.066", "O -0.581 0.613 1.437", "O 1.048 3.503 -0.843", "H -3.481 -3.629 -0.143", "H -3.542 -2.679 -1.655", "H -4.837 -2.501 -0.436", "H -3.036 -1.229 1.713", "H -3.107 0.049 -0.342", "H 0.975 1.049 1.577", "H 3.933 -1.577 0.185", "H 4.725 -0.567 -1.082", "H 3.151 -1.335 -1.412", "H -0.547 2.977 -0.393", "H -1.879 2.308 -0.852", "H -0.972 1.374 0.918", "H -1.030 0.611 2.296", "H 1.687 2.768 -0.717", "H 1.356 4.206 -0.252"], "saddle 1": ["C -0.050 -2.990 0.856", "Si -1.779 -2.281 0.955", "Si -1.805 0.028 1.345", "F -0.753 0.745 2.359", "F -3.081 0.095 2.409", "F -2.473 1.059 0.281", "O -0.140 0.235 0.109", "O -0.361 -0.324 -1.182", "C -0.306 0.607 -2.166", "C -0.627 -0.018 -3.488", "O -0.047 1.774 -1.966", "O 2.122 -0.294 0.754", "O 0.618 3.236 0.358", "O 2.747 2.089 1.591", "H 0.476 -2.614 -0.033", "H 0.533 -2.714 1.749", "H -0.096 -4.089 0.798", "H -2.541 -2.912 2.066", "H -2.540 -2.528 -0.299", "H 0.949 -0.075 0.420", "H 0.013 0.431 -4.259", "H -0.507 -1.108 -3.465", "H -1.677 0.221 -3.723", "H 2.130 -0.933 1.485", "H 2.460 0.589 1.120", "H 0.784 4.095 -0.058", "H 2.017 2.585 1.134", "H 3.572 2.447 1.229", "H 0.360 2.642 -0.381"], "intermediate 1": ["C -3.195 1.557 -0.452", "Si -2.491 -0.176 -0.626", "Si -0.645 -0.152 -2.096", "F -0.160 -1.417 -3.024", "F 0.388 1.103 -2.341", "F -1.677 0.413 -3.328", "O 0.362 -0.732 -0.698", "O 1.755 -0.987 -1.039", "C 2.613 -0.128 -0.473", "C 4.021 -0.429 -0.892", "O 2.288 0.780 0.272", "O 0.208 1.703 1.748", "O 0.120 -2.176 1.589", "O -0.526 -0.280 3.087", "H -3.476 1.963 -1.436", "H -2.454 2.237 -0.002", "H -4.090 1.550 0.191", "H -2.197 -0.737 0.717", "H -3.508 -1.072 -1.249", "H 0.867 1.350 1.101", "H 4.362 0.394 -1.540", "H 4.097 -1.378 -1.437", "H 4.658 -0.447 0.003", "H -0.499 2.106 1.220", "H -0.266 0.579 2.531", "H 0.184 -1.722 0.711", "H 1.014 -2.500 1.784", "H -0.257 -1.113 2.493", "H -1.495 -0.290 3.185"], "saddle 2": ["C -1.839 -2.653 -2.295", "Si -2.778 -1.600 -1.069", "Si -1.688 -0.090 0.488", "F -1.215 1.457 0.174", "F -3.202 0.377 1.023", "F -1.148 -0.390 2.016", "O -0.415 -0.868 -0.331", "O 1.086 -0.425 0.130", "C 1.792 0.116 -0.836", "C 1.295 0.085 -2.245", "O 2.865 0.642 -0.504", "O 2.594 1.571 1.936", "O 1.396 -0.254 3.278", "O 0.647 3.159 1.444", "H -2.543 -3.238 -2.909", "H -1.166 -3.352 -1.775", "H -1.233 -2.023 -2.964", "H -3.606 -2.464 -0.178", "H -3.712 -0.690 -1.794", "H -0.022 2.620 0.977", "H 0.397 0.716 -2.321", "H 0.999 -0.935 -2.526", "H 2.074 0.464 -2.916", "H 2.811 1.158 1.037", "H 1.847 2.255 1.743", "H 2.149 0.834 2.503", "H 1.237 -0.008 4.203", "H 0.509 -0.342 2.877", "H 0.869 3.879 0.833"], "the products' complex": ["C 1.572 1.148 -3.153", "Si 0.181 1.560 -2.000", "Si 1.803 1.466 0.574", "F 2.198 2.874 -0.240", "F 3.263 0.833 0.234", "F 1.506 2.309 1.933", "O 0.547 1.078 -0.429", "O -1.259 -2.011 -0.569", "C -2.017 -1.341 0.124", "C -3.370 -1.793 0.579", "O -1.699 -0.122 0.549", "O 1.523 -0.031 1.589", "O 1.427 -2.094 0.059", "O -0.534 -0.087 3.183", "H 1.282 1.394 -4.188", "H 1.806 0.072 -3.106", "H 2.480 1.718 -2.904", "H -0.145 3.005 -2.005", "H -1.044 0.796 -2.335", "H -0.817 0.181 0.200", "H -3.415 -1.751 1.679", "H -3.572 -2.812 0.230", "H -4.134 -1.100 0.193", "H 0.740 -0.031 2.233", "H 1.502 -0.900 1.054", "H 0.489 -2.091 -0.243", "H 1.560 -2.957 0.480", "H -1.256 -0.009 2.531", "H -0.617 0.696 3.750"]}, "run_times": ["search by a learned potential (OrbMol-v2) plus a model of solvation (29 atoms): 986 s on 32 vCPUs (AMD EPYC).", "convergence of saddles, with the descents to their ends, by B3LYP-D4 in C-PCM water, in PySCF, 2 runs (29 atoms): 759 to 811 s each on 16 vCPUs (AMD EPYC).", "relaxation of the lowest candidates by B3LYP-D4 in C-PCM water, in PySCF, 4 runs (29 atoms): 51 to 733 s each on 16 vCPUs (AMD EPYC, Intel Xeon).", "vibrations by B3LYP-D4 in C-PCM water, in PySCF, 5 runs (29 atoms): 622 to 764 s each on 32 vCPUs (AMD EPYC, Intel Xeon).", "search by a learned potential (OrbMol-v2) plus a model of solvation, 3 runs (11 to 18 atoms): 44 to 634 s each on 16 vCPUs (AMD EPYC, Intel Xeon).", "relaxation of the lowest candidates by B3LYP-D4 in C-PCM water, in PySCF, 5 runs (8 to 18 atoms): 30 to 246 s each on 4 vCPUs (AMD EPYC, Intel Xeon).", "vibrations by B3LYP-D4 in C-PCM water, in PySCF, 4 runs (8 to 12 atoms): 50 to 262 s each on 4 vCPUs (AMD EPYC).", "vibrations by B3LYP-D4 in C-PCM water, in PySCF (18 atoms): 214 s on 16 vCPUs (AMD EPYC).", "search by a learned potential (OrbMol-v2) plus a model of solvation, 2 runs (8 to 9 atoms): 22 to 279 s each on 4 vCPUs (AMD EPYC).", "def2-TZVPD single points in PySCF, in four functionals in SMD water, and in ωB97M-V also in C-PCM and a vacuum, 5 runs (29 atoms): 695 to 951 s each on 8 vCPUs (AMD EPYC, Intel Xeon).", "def2-TZVPD single points in PySCF, in four functionals in SMD water, and in ωB97M-V also in C-PCM and a vacuum, 5 runs (8 to 18 atoms): 44 to 325 s each on 4 vCPUs (AMD EPYC)."]}